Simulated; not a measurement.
{"formula": "LaAlO3", "space_group": "Cmcm", "property": "electronic permittivity and Born charges", "method": {"name": "HSE06 perturbation theory, with the ions held, on the structure from r²SCAN", "program": "dft", "known_error": "In our tests of HSE06 on 19 crystals without moments, the electronic permittivity was typically 2% from the measured one, and at worst 35% too low."}, "notes": ["The indices and the reflectance, at normal incidence, hold well below the gap and above the vibrations, and the polarisability is by Clausius and Mossotti's relation. A single permittivity is a mean over directions, and the single index and the reflectance follow from the mean electronic permittivity. The principal indices are listed lowest first, and the birefringence is their spread.", "Tensors have x along a and y in the plane of a and b, and a Born tensor is that of the atom at its site's listed position, with a row for each direction of the field. An element's sites are numbered in the structure's order.", "The structure's stability wasn't tested in HSE06.", "The remaining notes are on the crystal's structure and ground state.", "The gap in r²SCAN is typically 20 to 30% too narrow, by our tests."], "structure": {"cell": {"a": 12.304, "b": 7.095, "c": 10.177}, "sites": [["La", "4a", 0, 0, 0], ["La", "8e", 0.3292, 0, 0], ["Al", "4c", 0, 0.406, 0.25], ["Al", "8g", 0.1289, 0.7944, 0.25], ["O", "4c", 0, 0.9042, 0.25], ["O", "8f", 0, 0.3118, 0.0911], ["O", "8g", 0.1191, 0.5458, 0.25], ["O", "16h", 0.1773, 0.1565, 0.5936]], "relaxed_in": "r²SCAN", "starting_structure": "a calculated one from the Alexandria database"}, "values": {"electronic_permittivity": 3.19, "refractive_index": 1.79, "principal_refractive_indices": [1.783, 1.788, 1.79], "birefringence": 0.007, "reflectance_below_the_gap": 0.08, "electronic_polarisability_Å3_per_formula_unit": 7.47, "electronic_permittivity_tensor": [[3.2, 0, 0], [0, 3.21, 0], [0, 0, 3.18]], "born_charges_e": [{"site": "La1", "mean": 3.98, "tensor": [[3.82, 0, 0], [0, 4.47, -0.06], [0, -0.06, 3.64]]}, {"site": "La2", "mean": 3.96, "tensor": [[4.27, 0, 0], [0, 4.0, 0], [0, 0.01, 3.62]]}, {"site": "Al1", "mean": 2.49, "tensor": [[2.35, 0, 0], [0, 2.23, 0], [0, 0, 2.9]]}, {"site": "Al2", "mean": 2.47, "tensor": [[2.23, -0.06, 0], [-0.05, 2.29, 0], [0, 0, 2.87]]}, {"site": "O1", "mean": -2.03, "tensor": [[-2.17, 0, 0], [0, -1.46, 0], [0, 0, -2.47]]}, {"site": "O2", "mean": -2.23, "tensor": [[-2.04, 0, 0], [0, -2.59, -0.43], [0, -0.43, -2.08]]}, {"site": "O3", "mean": -2.03, "tensor": [[-1.65, -0.3, 0], [-0.31, -2.0, 0], [0, 0, -2.44]]}, {"site": "O4", "mean": -2.19, "tensor": [[-2.41, 0.21, 0.37], [0.27, -2.16, -0.22], [0.38, -0.22, -2.01]]}]}, "measured": ["Measured on LaAlO3 (phase not stated): electronic permittivity 4.", "Measured on LaAlO3 (perovskite, R-3c): electronic permittivity 4.51 (single crystal, FTIR reflectivity with factorized TO-LO fit).", "Measured on LaAlO3 (R-3c): refractive index 2 (at 1240 nm, spectroscopic ellipsometry).", "Measured on LaAlO3 (R-3c): refractive index 2 (single crystal, at 611 nm)."], "ground_state": {"method": "r²SCAN", "program": "dft", "energy_above_hull_meV_per_atom": 50, "magnetic_order": "none"}, "notes_on_the_results": {"notes": ["The remaining notes are on the crystal's structure and ground state.", "The crystal lies 50 meV per atom above another structure of this formula, a measured one (COD 1521190) in space group R-3c."]}, "run_times": {"this_property": ["HSE06 single point (30 atoms, 8 k-points): 21 s on 16 vCPUs (Intel Xeon).", "HSE06 DFPT permittivity and Born charges with their ground state (30 atoms, 8 k-points, further k-points of its own for the field's response): 3.4 min on 16 vCPUs (Intel Xeon).", "Together these used 61 vCPU-minutes."]}}